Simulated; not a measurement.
{"series": "A film of tetragonal (P4mm) PbZr₀.₅Ti₀.₅O₃ (001), 17 cation planes thick, at the polar bulk's lattice, between V(001) electrodes", "what_changes": "the film's endings", "about": "These values are gathered from the members' own records, and the series may have further members that aren't given here. A pair of members is compared in the methods that have both. The methods disagree on it if two put it in opposite orders, each by more than any stated margin, and it's otherwise too close to tell if one is within that margin. Signs are counted likewise. A percentage is null where the mean size is within the margin. Agreement between methods doesn't show that they're right.", "quantities": [{"quantity": "the electron barrier at the top electrode, with the polarisation pointing towards it, with HSE06's band edges, in eV", "methods_and_checks": ["Each is a shorted, periodic stack at 0 K, relaxed in r²SCAN+rVV10 in VASP from one domain, with interfaces that the learned potential PET-MAD proposed. The other methods are single points on that structure. The electrodes are strained onto the film, by amounts and in cells that can differ between members. An alloy is one ordered arrangement. A stack with an electrode of pure Fe, Co or Ni has collinear spin, and any other has no spin, even if it's magnetic. A barrier is the distance from the Fermi level to the film's band edge, extrapolated to its outermost cations along the straight line of the electrostatic potential at its middle's atoms, whose slope is the field. In a polar (001) fluorite that line is fitted with a tail from each face, which falls to 31% a plane, so its field is the one that the middle would have without the faces' distortions. The values with HSE06's edges are r²SCAN+rVV10's, moved by HSE06's shift of the edge in the film's bulk, so for one bulk their changes are r²SCAN+rVV10's own. These ideal interfaces miss our marks against measured ones, which are rough, oxidised and full of defects. Our 52 barriers with HSE06's edges are a mean of 0.6 eV (28%) off, counting three that we couldn't calculate as wholly wrong, and their changes between electrodes 0.47 eV (94%), with 71% of signs right. In GaN the Fermi level always came out too near the valence band, by up to 1.2 eV. In our own tests, HSE06 in the whole stack differed from its edges alone by a mean of 0.15 eV, and by up to 0.7 (25%). An electrode twice as thick moved two stacks' barriers by up to 0.07 eV (3%), and Quantum ESPRESSO matched VASP's PBEsol barriers to a mean of 0.01 eV (under 1%). Faces of nearly the same energy can have very different barriers, and the search can miss a lower one. Between HfO₂, Hf₀.₅Zr₀.₅O₂ and ZrO₂ on one electrode, beyond the usual shift between those films, 30% of the barriers differed by over 0.25 eV (14% of their mean), and the worst by 2.5 eV, which can reverse the change on switching. So such a difference may come from the face that was found, and not from the film or electrode."], "members": [{"member": "ending in (Zr,Ti)O₂", "note": "It has no rotation axis, so its faces can slide as they relax. It has doubts on the k-mesh and a barrier that electrons in the film probably pin. "}, {"member": "ending in PbO", "note": "It has no rotation axis, so its faces can slide as they relax. It has doubts on spin. ", "HSE06's edges on r²SCAN+rVV10's line-up": 0.89}]}, {"quantity": "the electron barrier at the top electrode, with the polarisation pointing towards it, in eV", "methods_and_checks": ["Each is a shorted, periodic stack at 0 K, relaxed in r²SCAN+rVV10 in VASP from one domain, with interfaces that the learned potential PET-MAD proposed. The other methods are single points on that structure. The electrodes are strained onto the film, by amounts and in cells that can differ between members. An alloy is one ordered arrangement. A stack with an electrode of pure Fe, Co or Ni has collinear spin, and any other has no spin, even if it's magnetic. A barrier is the distance from the Fermi level to the film's band edge, extrapolated to its outermost cations along the straight line of the electrostatic potential at its middle's atoms, whose slope is the field. In a polar (001) fluorite that line is fitted with a tail from each face, which falls to 31% a plane, so its field is the one that the middle would have without the faces' distortions. These ideal interfaces miss our marks against measured ones, which are rough, oxidised and full of defects. Our 52 barriers with HSE06's edges are a mean of 0.6 eV (28%) off, counting three that we couldn't calculate as wholly wrong, and their changes between electrodes 0.47 eV (94%), with 71% of signs right. In GaN the Fermi level always came out too near the valence band, by up to 1.2 eV. In our own tests, HSE06 in the whole stack differed from its edges alone by a mean of 0.15 eV, and by up to 0.7 (25%). An electrode twice as thick moved two stacks' barriers by up to 0.07 eV (3%), and Quantum ESPRESSO matched VASP's PBEsol barriers to a mean of 0.01 eV (under 1%). Faces of nearly the same energy can have very different barriers, and the search can miss a lower one. Between HfO₂, Hf₀.₅Zr₀.₅O₂ and ZrO₂ on one electrode, beyond the usual shift between those films, 30% of the barriers differed by over 0.25 eV (14% of their mean), and the worst by 2.5 eV, which can reverse the change on switching. So such a difference may come from the face that was found, and not from the film or electrode."], "members": [{"member": "ending in (Zr,Ti)O₂", "note": "It has no rotation axis, so its faces can slide as they relax. It has doubts on the k-mesh and a barrier that electrons in the film probably pin. ", "r²SCAN+rVV10": -0.16, "PBEsol": -0.18, "LDA": -0.18, "RPBE": -0.17}, {"member": "ending in PbO", "note": "It has no rotation axis, so its faces can slide as they relax. It has doubts on spin. ", "r²SCAN+rVV10": 0.58, "PBEsol": 0.42, "LDA": 0.36, "RPBE": 0.42}], "agreement": {"margin": 0.05, "all methods": {"on_each_member's_sign": {"agree": 2, "disagree": 0}, "on_each_pair's_order": {"agree": 1, "disagree": 0}}, "PBEsol against r²SCAN+rVV10": {"on_each_member's_sign": {"agree": 2, "disagree": 0}, "on_each_pair's_order": {"agree": 1, "disagree": 0}, "mean_difference": -0.09, "mean_absolute_difference_as_percent_of_the_mean_size": 24.3, "mean_absolute_difference_in_changes_between_members_as_percent_of_their_mean_size": 18.9}, "LDA against r²SCAN+rVV10": {"on_each_member's_sign": {"agree": 2, "disagree": 0}, "on_each_pair's_order": {"agree": 1, "disagree": 0}, "mean_difference": -0.12, "mean_absolute_difference_as_percent_of_the_mean_size": 32.4, "mean_absolute_difference_in_changes_between_members_as_percent_of_their_mean_size": 27.0}, "RPBE against r²SCAN+rVV10": {"on_each_member's_sign": {"agree": 2, "disagree": 0}, "on_each_pair's_order": {"agree": 1, "disagree": 0}, "mean_difference": -0.085, "mean_absolute_difference_as_percent_of_the_mean_size": 23.0, "mean_absolute_difference_in_changes_between_members_as_percent_of_their_mean_size": 20.3}}}, {"quantity": "the electron barrier at the top electrode, with the polarisation pointing away from it, with HSE06's band edges, in eV", "methods_and_checks": ["Each is a shorted, periodic stack at 0 K, relaxed in r²SCAN+rVV10 in VASP from one domain, with interfaces that the learned potential PET-MAD proposed. The other methods are single points on that structure. The electrodes are strained onto the film, by amounts and in cells that can differ between members. An alloy is one ordered arrangement. A stack with an electrode of pure Fe, Co or Ni has collinear spin, and any other has no spin, even if it's magnetic. A barrier is the distance from the Fermi level to the film's band edge, extrapolated to its outermost cations along the straight line of the electrostatic potential at its middle's atoms, whose slope is the field. In a polar (001) fluorite that line is fitted with a tail from each face, which falls to 31% a plane, so its field is the one that the middle would have without the faces' distortions. The values with HSE06's edges are r²SCAN+rVV10's, moved by HSE06's shift of the edge in the film's bulk, so for one bulk their changes are r²SCAN+rVV10's own. These ideal interfaces miss our marks against measured ones, which are rough, oxidised and full of defects. Our 52 barriers with HSE06's edges are a mean of 0.6 eV (28%) off, counting three that we couldn't calculate as wholly wrong, and their changes between electrodes 0.47 eV (94%), with 71% of signs right. In GaN the Fermi level always came out too near the valence band, by up to 1.2 eV. In our own tests, HSE06 in the whole stack differed from its edges alone by a mean of 0.15 eV, and by up to 0.7 (25%). An electrode twice as thick moved two stacks' barriers by up to 0.07 eV (3%), and Quantum ESPRESSO matched VASP's PBEsol barriers to a mean of 0.01 eV (under 1%). Faces of nearly the same energy can have very different barriers, and the search can miss a lower one. Between HfO₂, Hf₀.₅Zr₀.₅O₂ and ZrO₂ on one electrode, beyond the usual shift between those films, 30% of the barriers differed by over 0.25 eV (14% of their mean), and the worst by 2.5 eV, which can reverse the change on switching. So such a difference may come from the face that was found, and not from the film or electrode."], "members": [{"member": "ending in (Zr,Ti)O₂", "note": "It has no rotation axis, so its faces can slide as they relax. It has doubts on the k-mesh and a barrier that electrons in the film probably pin. ", "HSE06's edges on r²SCAN+rVV10's line-up": 0.39}, {"member": "ending in PbO", "note": "It has no rotation axis, so its faces can slide as they relax. It has doubts on spin. ", "HSE06's edges on r²SCAN+rVV10's line-up": 1.25}]}, {"quantity": "the electron barrier at the top electrode, with the polarisation pointing away from it, in eV", "methods_and_checks": ["Each is a shorted, periodic stack at 0 K, relaxed in r²SCAN+rVV10 in VASP from one domain, with interfaces that the learned potential PET-MAD proposed. The other methods are single points on that structure. The electrodes are strained onto the film, by amounts and in cells that can differ between members. An alloy is one ordered arrangement. A stack with an electrode of pure Fe, Co or Ni has collinear spin, and any other has no spin, even if it's magnetic. A barrier is the distance from the Fermi level to the film's band edge, extrapolated to its outermost cations along the straight line of the electrostatic potential at its middle's atoms, whose slope is the field. In a polar (001) fluorite that line is fitted with a tail from each face, which falls to 31% a plane, so its field is the one that the middle would have without the faces' distortions. These ideal interfaces miss our marks against measured ones, which are rough, oxidised and full of defects. Our 52 barriers with HSE06's edges are a mean of 0.6 eV (28%) off, counting three that we couldn't calculate as wholly wrong, and their changes between electrodes 0.47 eV (94%), with 71% of signs right. In GaN the Fermi level always came out too near the valence band, by up to 1.2 eV. In our own tests, HSE06 in the whole stack differed from its edges alone by a mean of 0.15 eV, and by up to 0.7 (25%). An electrode twice as thick moved two stacks' barriers by up to 0.07 eV (3%), and Quantum ESPRESSO matched VASP's PBEsol barriers to a mean of 0.01 eV (under 1%). Faces of nearly the same energy can have very different barriers, and the search can miss a lower one. Between HfO₂, Hf₀.₅Zr₀.₅O₂ and ZrO₂ on one electrode, beyond the usual shift between those films, 30% of the barriers differed by over 0.25 eV (14% of their mean), and the worst by 2.5 eV, which can reverse the change on switching. So such a difference may come from the face that was found, and not from the film or electrode."], "members": [{"member": "ending in (Zr,Ti)O₂", "note": "It has no rotation axis, so its faces can slide as they relax. It has doubts on the k-mesh and a barrier that electrons in the film probably pin. ", "r²SCAN+rVV10": 0.09, "PBEsol": 0.05, "LDA": 0.05, "RPBE": 0.07}, {"member": "ending in PbO", "note": "It has no rotation axis, so its faces can slide as they relax. It has doubts on spin. ", "r²SCAN+rVV10": 0.95, "RPBE": 0.78}]}, {"quantity": "the upward polarisation in the film's middle, as a share of the bulk's at the same strain, after relaxing from the upward state", "methods_and_checks": ["Each is a shorted, periodic stack at 0 K, relaxed in r²SCAN+rVV10 in VASP from one domain, with interfaces that the learned potential PET-MAD proposed. The other methods are single points on that structure. The electrodes are strained onto the film, by amounts and in cells that can differ between members. An alloy is one ordered arrangement. A stack with an electrode of pure Fe, Co or Ni has collinear spin, and any other has no spin, even if it's magnetic. The barriers' changes on switching also miss our mark. Eight are a mean of 0.7 eV (130%) from measured ones, which is worse than guessing no change. SrRuO₃'s screening length on BaTiO₃ is 2.1 and 3.4 times two measured ones. An electrode twice as thick moved two stacks' changes by 0.05 eV (14 and 10%). Faces of nearly the same energy can have very different barriers, and the search can miss a lower one. Between HfO₂, Hf₀.₅Zr₀.₅O₂ and ZrO₂ on one electrode, beyond the usual shift between those films, 30% of the barriers differed by over 0.25 eV (14% of their mean), and the worst by 2.5 eV, which can reverse the change on switching. So such a difference may come from the face that was found, and not from the film or electrode."], "members": [{"member": "ending in (Zr,Ti)O₂", "note": "It has no rotation axis, so its faces can slide as they relax. It has doubts on the k-mesh and a barrier that electrons in the film probably pin. ", "r²SCAN+rVV10": 0.98}, {"member": "ending in PbO", "note": "It has no rotation axis, so its faces can slide as they relax. It has doubts on spin. ", "r²SCAN+rVV10": 0.98}]}, {"quantity": "the top electrode's electron barrier with the polarisation pointing away from it, less that with it pointing towards it, in eV", "methods_and_checks": ["Each is a shorted, periodic stack at 0 K, relaxed in r²SCAN+rVV10 in VASP from one domain, with interfaces that the learned potential PET-MAD proposed. The other methods are single points on that structure. The electrodes are strained onto the film, by amounts and in cells that can differ between members. An alloy is one ordered arrangement. A stack with an electrode of pure Fe, Co or Ni has collinear spin, and any other has no spin, even if it's magnetic. A barrier is the distance from the Fermi level to the film's band edge, extrapolated to its outermost cations along the straight line of the electrostatic potential at its middle's atoms, whose slope is the field. In a polar (001) fluorite that line is fitted with a tail from each face, which falls to 31% a plane, so its field is the one that the middle would have without the faces' distortions. A cubic electrode on a perovskite starts from one registry in both polarities, and otherwise each polarity has its own lowest interfaces. A change in their bonding can outweigh the imperfect screening, and reverse the sign. The barriers' changes on switching also miss our mark. Eight are a mean of 0.7 eV (130%) from measured ones, which is worse than guessing no change. SrRuO₃'s screening length on BaTiO₃ is 2.1 and 3.4 times two measured ones. An electrode twice as thick moved two stacks' changes by 0.05 eV (14 and 10%). Faces of nearly the same energy can have very different barriers, and the search can miss a lower one. Between HfO₂, Hf₀.₅Zr₀.₅O₂ and ZrO₂ on one electrode, beyond the usual shift between those films, 30% of the barriers differed by over 0.25 eV (14% of their mean), and the worst by 2.5 eV, which can reverse the change on switching. So such a difference may come from the face that was found, and not from the film or electrode."], "members": [{"member": "ending in (Zr,Ti)O₂", "note": "It has no rotation axis, so its faces can slide as they relax. It has doubts on the k-mesh and a barrier that electrons in the film probably pin. "}, {"member": "ending in PbO", "note": "It has no rotation axis, so its faces can slide as they relax. It has doubts on spin. ", "r²SCAN+rVV10": 0.36, "PBEsol": 0.33, "LDA": 0.32, "RPBE": 0.35}]}, {"quantity": "the top electrode's effective screening length, in Å", "methods_and_checks": ["Each is a shorted, periodic stack at 0 K, relaxed in r²SCAN+rVV10 in VASP from one domain, with interfaces that the learned potential PET-MAD proposed. The other methods are single points on that structure. The electrodes are strained onto the film, by amounts and in cells that can differ between members. An alloy is one ordered arrangement. A stack with an electrode of pure Fe, Co or Ni has collinear spin, and any other has no spin, even if it's magnetic. A barrier is the distance from the Fermi level to the film's band edge, extrapolated to its outermost cations along the straight line of the electrostatic potential at its middle's atoms, whose slope is the field. In a polar (001) fluorite that line is fitted with a tail from each face, which falls to 31% a plane, so its field is the one that the middle would have without the faces' distortions. The effective screening length is ε₀ times the barrier's change on switching, over the displacement field's. A cubic electrode on a perovskite starts from one registry in both polarities, and otherwise each polarity has its own lowest interfaces. A change in their bonding can outweigh the imperfect screening, and reverse the sign. The barriers' changes on switching also miss our mark. Eight are a mean of 0.7 eV (130%) from measured ones, which is worse than guessing no change. SrRuO₃'s screening length on BaTiO₃ is 2.1 and 3.4 times two measured ones. An electrode twice as thick moved two stacks' changes by 0.05 eV (14 and 10%). Faces of nearly the same energy can have very different barriers, and the search can miss a lower one. Between HfO₂, Hf₀.₅Zr₀.₅O₂ and ZrO₂ on one electrode, beyond the usual shift between those films, 30% of the barriers differed by over 0.25 eV (14% of their mean), and the worst by 2.5 eV, which can reverse the change on switching. So such a difference may come from the face that was found, and not from the film or electrode."], "members": [{"member": "ending in (Zr,Ti)O₂", "note": "It has no rotation axis, so its faces can slide as they relax. It has doubts on the k-mesh and a barrier that electrons in the film probably pin. "}, {"member": "ending in PbO", "note": "It has no rotation axis, so its faces can slide as they relax. It has doubts on spin. ", "r²SCAN+rVV10": 0.02}]}, {"quantity": "the field along the polarisation, in MV/cm", "methods_and_checks": ["Each is a shorted, periodic stack at 0 K, relaxed in r²SCAN+rVV10 in VASP from one domain, with interfaces that the learned potential PET-MAD proposed. The other methods are single points on that structure. The electrodes are strained onto the film, by amounts and in cells that can differ between members. An alloy is one ordered arrangement. A stack with an electrode of pure Fe, Co or Ni has collinear spin, and any other has no spin, even if it's magnetic. A barrier is the distance from the Fermi level to the film's band edge, extrapolated to its outermost cations along the straight line of the electrostatic potential at its middle's atoms, whose slope is the field. In a polar (001) fluorite that line is fitted with a tail from each face, which falls to 31% a plane, so its field is the one that the middle would have without the faces' distortions. A cubic electrode on a perovskite starts from one registry in both polarities, and otherwise each polarity has its own lowest interfaces. A change in their bonding can outweigh the imperfect screening, and reverse the sign. The barriers' changes on switching also miss our mark. Eight are a mean of 0.7 eV (130%) from measured ones, which is worse than guessing no change. SrRuO₃'s screening length on BaTiO₃ is 2.1 and 3.4 times two measured ones. An electrode twice as thick moved two stacks' changes by 0.05 eV (14 and 10%). Faces of nearly the same energy can have very different barriers, and the search can miss a lower one. Between HfO₂, Hf₀.₅Zr₀.₅O₂ and ZrO₂ on one electrode, beyond the usual shift between those films, 30% of the barriers differed by over 0.25 eV (14% of their mean), and the worst by 2.5 eV, which can reverse the change on switching. So such a difference may come from the face that was found, and not from the film or electrode."], "members": [{"member": "ending in (Zr,Ti)O₂", "note": "It has no rotation axis, so its faces can slide as they relax. It has doubts on the k-mesh and a barrier that electrons in the film probably pin. "}, {"member": "ending in PbO", "note": "It has no rotation axis, so its faces can slide as they relax. It has doubts on spin. ", "r²SCAN+rVV10": -1.07, "PBEsol": -0.96, "LDA": -0.93, "RPBE": -1.03}]}]}